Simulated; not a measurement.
{"series": "Core levels of the products of the adsorption of SiCl4 on amorphous HfO₂", "what_changes": "how the surface is ended", "about": "These values are gathered from the members' own records, and the series may have further members that aren't given here. A pair of members is compared in the methods that have both. The methods disagree on it if two put it in opposite orders, each by more than any stated margin, and it's otherwise too close to tell if one is within that margin. Signs are counted likewise. A percentage is null where the mean size is within the margin. Agreement between methods doesn't show that they're right.", "quantities": [{"quantity": "Si 2p3/2 binding energy from the clean face's vacuum level, in eV", "methods_and_checks": ["Plane-wave PAW DFT in VASP 6.6.1, as the difference of total energies with and without a core hole, corrected on a surface for the hole's periodic images. Each functional takes the same structure, which r²SCAN+rVV10 in our DFT code relaxed, mostly from a learned potential's proposal. Each element's binding energies are tied to one measured line, so the functionals' agreement on their size shows little, and it's their changes between members that test them. The runs have a frozen core, and on our test molecules r²SCAN's 2p shifts of Al, Si, P and S were on average 6 to 7% larger than all-electron PySCF's, by up to 0.6 eV, and some metals' were off by as large a share or more. A small shift whose initial- and final-state parts nearly cancel can be off by a larger one. A member with unlike atoms of an element gives the sort that its note names. Unless the quantity names an element, that atom can be of another element from one member to the next, as the one that binds comes first. Outside metals each face has its own zero, its vacuum level, so a change of binding energy between faces includes that of their potentials, and spectra wouldn't show it as it stands. Members can differ in their site and coverage, and their own records have the known errors."], "members": [{"member": "amorphous HfO₂ with 6.7 F per nm²", "note": "2p3/2 of Si in Cl3Si, bonded to 3 Cl, and to O of the surface; its sort is unchecked against measurements", "r²SCAN": 109.02, "HSE06": 109.1, "PBEsol": 108.78}, {"member": "amorphous HfO₂ with 6.7 OH per nm²", "note": "2p3/2 of Si in Cl3Si, bonded to 3 Cl, and to O of the surface; its sort is unchecked against measurements", "r²SCAN": 108.03, "HSE06": 108.12, "PBEsol": 107.77}], "agreement": {"margin": 0.1, "all methods": {"on_each_member's_sign": {"agree": 2, "disagree": 0}, "on_each_pair's_order": {"agree": 1, "disagree": 0}}, "HSE06 against r²SCAN": {"on_each_member's_sign": {"agree": 2, "disagree": 0}, "on_each_pair's_order": {"agree": 1, "disagree": 0}, "mean_difference": 0.085, "mean_absolute_difference_as_percent_of_the_mean_size": 0.1, "mean_absolute_difference_in_changes_between_members_as_percent_of_their_mean_size": 1.0}, "PBEsol against r²SCAN": {"on_each_member's_sign": {"agree": 2, "disagree": 0}, "on_each_pair's_order": {"agree": 1, "disagree": 0}, "mean_difference": -0.25, "mean_absolute_difference_as_percent_of_the_mean_size": 0.2, "mean_absolute_difference_in_changes_between_members_as_percent_of_their_mean_size": 2.0}}}, {"quantity": "shift from free SiCl4's Si bonded to 4 Cl, in eV", "methods_and_checks": ["Plane-wave PAW DFT in VASP 6.6.1, as the difference of total energies with and without a core hole, corrected on a surface for the hole's periodic images. Each functional takes the same structure, which r²SCAN+rVV10 in our DFT code relaxed, mostly from a learned potential's proposal. Each element's binding energies are tied to one measured line, so the functionals' agreement on their size shows little, and it's their changes between members that test them. The runs have a frozen core, and on our test molecules r²SCAN's 2p shifts of Al, Si, P and S were on average 6 to 7% larger than all-electron PySCF's, by up to 0.6 eV, and some metals' were off by as large a share or more. A small shift whose initial- and final-state parts nearly cancel can be off by a larger one. A member with unlike atoms of an element gives the sort that its note names. Unless the quantity names an element, that atom can be of another element from one member to the next, as the one that binds comes first. Outside metals each face has its own zero, its vacuum level, so a change of binding energy between faces includes that of their potentials, and spectra wouldn't show it as it stands. Members can differ in their site and coverage, and their own records have the known errors."], "members": [{"member": "amorphous HfO₂ with 6.7 F per nm²", "note": "2p3/2 of Si in Cl3Si, bonded to 3 Cl, and to O of the surface; counted from free SiCl4's Si bonded to 4 Cl; its sort is unchecked against measurements", "r²SCAN": -1.18, "HSE06": -1.18, "PBEsol": -1.21}, {"member": "amorphous HfO₂ with 6.7 OH per nm²", "note": "2p3/2 of Si in Cl3Si, bonded to 3 Cl, and to O of the surface; counted from free SiCl4's Si bonded to 4 Cl; its sort is unchecked against measurements", "r²SCAN": -2.17, "HSE06": -2.16, "PBEsol": -2.22}], "agreement": {"margin": 0.1, "all methods": {"on_each_member's_sign": {"agree": 2, "disagree": 0}, "on_each_pair's_order": {"agree": 1, "disagree": 0}}, "HSE06 against r²SCAN": {"on_each_member's_sign": {"agree": 2, "disagree": 0}, "on_each_pair's_order": {"agree": 1, "disagree": 0}, "mean_difference": 0.005, "mean_absolute_difference_as_percent_of_the_mean_size": 0.3, "mean_absolute_difference_in_changes_between_members_as_percent_of_their_mean_size": 1.0}, "PBEsol against r²SCAN": {"on_each_member's_sign": {"agree": 2, "disagree": 0}, "on_each_pair's_order": {"agree": 1, "disagree": 0}, "mean_difference": -0.04, "mean_absolute_difference_as_percent_of_the_mean_size": 2.4, "mean_absolute_difference_in_changes_between_members_as_percent_of_their_mean_size": 2.0}}}, {"quantity": "Cl 2p3/2 binding energy from the clean face's vacuum level, in eV", "methods_and_checks": ["Plane-wave PAW DFT in VASP 6.6.1, as the difference of total energies with and without a core hole, corrected on a surface for the hole's periodic images. Each functional takes the same structure, which r²SCAN+rVV10 in our DFT code relaxed, mostly from a learned potential's proposal. Each element's binding energies are tied to one measured line, so the functionals' agreement on their size shows little, and it's their changes between members that test them. The runs have a frozen core, and on our test molecules r²SCAN's 2p shifts of Al, Si, P and S were on average 6 to 7% larger than all-electron PySCF's, by up to 0.6 eV, and some metals' were off by as large a share or more. A small shift whose initial- and final-state parts nearly cancel can be off by a larger one. A member with unlike atoms of an element gives the sort that its note names. Unless the quantity names an element, that atom can be of another element from one member to the next, as the one that binds comes first. Outside metals each face has its own zero, its vacuum level, so a change of binding energy between faces includes that of their potentials, and spectra wouldn't show it as it stands. Members can differ in their site and coverage, and their own records have the known errors."], "members": [{"member": "amorphous HfO₂ with 6.7 F per nm²", "note": "2p3/2 of Cl, bonded to 2 Hf of the surface; its sort is unchecked against measurements", "r²SCAN": 203.9, "HSE06": 203.92, "PBEsol": 203.93}, {"member": "amorphous HfO₂ with 6.7 OH per nm²", "note": "2p3/2 of Cl, bonded to Hf of the surface; its sort is unchecked against measurements", "r²SCAN": 202.2, "HSE06": 202.2, "PBEsol": 202.23}], "agreement": {"margin": 0.1, "all methods": {"on_each_member's_sign": {"agree": 2, "disagree": 0}, "on_each_pair's_order": {"agree": 1, "disagree": 0}}, "HSE06 against r²SCAN": {"on_each_member's_sign": {"agree": 2, "disagree": 0}, "on_each_pair's_order": {"agree": 1, "disagree": 0}, "mean_difference": 0.01, "mean_absolute_difference_as_percent_of_the_mean_size": 0.0, "mean_absolute_difference_in_changes_between_members_as_percent_of_their_mean_size": 1.2}, "PBEsol against r²SCAN": {"on_each_member's_sign": {"agree": 2, "disagree": 0}, "on_each_pair's_order": {"agree": 1, "disagree": 0}, "mean_difference": 0.03, "mean_absolute_difference_as_percent_of_the_mean_size": 0.0, "mean_absolute_difference_in_changes_between_members_as_percent_of_their_mean_size": 0.0}}}, {"quantity": "shift from free SiCl4's Cl bonded to Si, in eV", "methods_and_checks": ["Plane-wave PAW DFT in VASP 6.6.1, as the difference of total energies with and without a core hole, corrected on a surface for the hole's periodic images. Each functional takes the same structure, which r²SCAN+rVV10 in our DFT code relaxed, mostly from a learned potential's proposal. Each element's binding energies are tied to one measured line, so the functionals' agreement on their size shows little, and it's their changes between members that test them. The runs have a frozen core, and on our test molecules r²SCAN's 2p shifts of Al, Si, P and S were on average 6 to 7% larger than all-electron PySCF's, by up to 0.6 eV, and some metals' were off by as large a share or more. A small shift whose initial- and final-state parts nearly cancel can be off by a larger one. A member with unlike atoms of an element gives the sort that its note names. Unless the quantity names an element, that atom can be of another element from one member to the next, as the one that binds comes first. Outside metals each face has its own zero, its vacuum level, so a change of binding energy between faces includes that of their potentials, and spectra wouldn't show it as it stands. Members can differ in their site and coverage, and their own records have the known errors."], "members": [{"member": "amorphous HfO₂ with 6.7 F per nm²", "note": "2p3/2 of Cl, bonded to 2 Hf of the surface; counted from free SiCl4's Cl bonded to Si; its sort is unchecked against measurements", "r²SCAN": -2.82, "HSE06": -2.8, "PBEsol": -2.76}, {"member": "amorphous HfO₂ with 6.7 OH per nm²", "note": "2p3/2 of Cl, bonded to Hf of the surface; counted from free SiCl4's Cl bonded to Si; its sort is unchecked against measurements", "r²SCAN": -4.51, "HSE06": -4.52, "PBEsol": -4.47}], "agreement": {"margin": 0.1, "all methods": {"on_each_member's_sign": {"agree": 2, "disagree": 0}, "on_each_pair's_order": {"agree": 1, "disagree": 0}}, "HSE06 against r²SCAN": {"on_each_member's_sign": {"agree": 2, "disagree": 0}, "on_each_pair's_order": {"agree": 1, "disagree": 0}, "mean_difference": 0.005, "mean_absolute_difference_as_percent_of_the_mean_size": 0.4, "mean_absolute_difference_in_changes_between_members_as_percent_of_their_mean_size": 1.8}, "PBEsol against r²SCAN": {"on_each_member's_sign": {"agree": 2, "disagree": 0}, "on_each_pair's_order": {"agree": 1, "disagree": 0}, "mean_difference": 0.05, "mean_absolute_difference_as_percent_of_the_mean_size": 1.4, "mean_absolute_difference_in_changes_between_members_as_percent_of_their_mean_size": 1.2}}}, {"quantity": "shift from the substrate's own line, of a surface atom that the species has changed, in eV", "methods_and_checks": ["Plane-wave PAW DFT in VASP 6.6.1, as the difference of total energies with and without a core hole, corrected on a surface for the hole's periodic images. Each functional takes the same structure, which r²SCAN+rVV10 in our DFT code relaxed, mostly from a learned potential's proposal. Each element's binding energies are tied to one measured line, so the functionals' agreement on their size shows little, and it's their changes between members that test them. The runs have a frozen core, and on our test molecules r²SCAN's 2p shifts of Al, Si, P and S were on average 6 to 7% larger than all-electron PySCF's, by up to 0.6 eV, and some metals' were off by as large a share or more. A small shift whose initial- and final-state parts nearly cancel can be off by a larger one. A member with unlike atoms of an element gives the sort that its note names. Unless the quantity names an element, that atom can be of another element from one member to the next, as the one that binds comes first. Outside metals each face has its own zero, its vacuum level, so a change of binding energy between faces includes that of their potentials, and spectra wouldn't show it as it stands. Members can differ in their site and coverage, and their own records have the known errors."], "members": [{"member": "amorphous HfO₂ with 6.7 F per nm²", "note": "4f7/2 of surface Hf bonded to 4 O and 2 F, and to Cl of the species; its sort is unchecked against measurements", "r²SCAN": 0.61, "HSE06": 0.61, "PBEsol": 0.55}, {"member": "amorphous HfO₂ with 6.7 OH per nm²", "note": "4f7/2 of surface Hf bonded to 6 O, and to Cl of the species; its sort is unchecked against measurements", "r²SCAN": 0.33, "HSE06": 0.35, "PBEsol": 0.3}], "agreement": {"margin": 0.1, "all methods": {"on_each_member's_sign": {"agree": 2, "disagree": 0}, "on_each_pair's_order": {"agree": 1, "disagree": 0}}, "HSE06 against r²SCAN": {"on_each_member's_sign": {"agree": 2, "disagree": 0}, "on_each_pair's_order": {"agree": 1, "disagree": 0}, "mean_difference": 0.01, "mean_absolute_difference_as_percent_of_the_mean_size": 2.1, "mean_absolute_difference_in_changes_between_members_as_percent_of_their_mean_size": 7.1}, "PBEsol against r²SCAN": {"on_each_member's_sign": {"agree": 2, "disagree": 0}, "on_each_pair's_order": {"agree": 1, "disagree": 0}, "mean_difference": -0.045, "mean_absolute_difference_as_percent_of_the_mean_size": 9.6, "mean_absolute_difference_in_changes_between_members_as_percent_of_their_mean_size": 10.7}}}]}